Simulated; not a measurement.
{"formula": "RbAu3S2", "space_group": "P-3m1", "property": "effective masses", "method": {"name": "r²SCAN+rVV10 without spin–orbit coupling or phonons, as the bare bands' conductivity masses, averaged over each edge's carriers at 300 K", "program": "The DFT code and BoltzTraP2 26.3.1", "known_error": "In our tests against HSE06 with spin–orbit coupling, r²SCAN's mean masses were 8% off for the electrons of 12 semiconductors and 13% off for the holes of nine, which were mostly too light."}, "notes": ["A carrier's mass is the harmonic mean over directions.", "The distance to the next band is the least at one k-point, among the states within 0.1 eV of the edge.", "Spin–orbit coupling on its heavy atoms can change the masses markedly.", "Spin–orbit coupling splits a degenerate valence top, and can make the holes' density-of-states mass lighter.", "Coordinates of k are in the reciprocal axes of the conventional cell.", "The remaining notes are on the crystal's structure and ground state.", "The gap in r²SCAN+rVV10 is typically 20 to 30% too narrow, by our tests.", "With spin–orbit coupling a gap in r²SCAN+rVV10 is usually too narrow, so it needn't be nearer the real one than the gap without."], "caution": "Some of these results are doubtful; see the notes after them.", "structure": {"cell": {"a": 6.069, "c": 4.962}, "sites": [["Rb", "1a", 0, 0, 0], ["Au", "3f", 0.5, 0, 0.5], ["S", "2d", "1/3", "2/3", 0.1882]], "relaxed_in": "r²SCAN+rVV10", "starting_structure": "a calculated one, made by putting other elements into a structure from the Materials Project or the Crystallography Open Database and relaxing it with the learned potential PET-OMat"}, "values": {"electron_mass_mₑ": 0.38, "electron_masses_by_direction_mₑ": {"in the ab plane": 0.35, "along c": 0.47}, "electron_density_of_states_mass_mₑ": 0.9, "effective_density_of_conduction_states_at_300_K_per_cm3": 2.1e+19, "conduction_bottom_at": "M", "distance_to_the_next_conduction_band_eV": 0.93, "hole_mass_mₑ": 0.5, "hole_masses_by_direction_mₑ": {"in the ab plane": 0.39, "along c": 1.2}, "hole_density_of_states_mass_mₑ": 0.97, "effective_density_of_valence_states_at_300_K_per_cm3": 2.4e+19, "valence_top_at": "A", "distance_to_the_next_valence_band_eV": 0.0}, "ground_state": {"method": "r²SCAN+rVV10", "program": "dft", "energy_above_hull_meV_per_atom": 0, "magnetic_order": "none"}, "notes_on_the_results": {"notes": ["Two bands meet at the valence top, to within 5 meV.", "HSE06 puts the conduction bottom near k = (0, 0, 0.04), so the electrons' masses may differ from these."]}, "run_times": {"this_property": ["r²SCAN+rVV10 single point with band energies, 2 runs (6 atoms, 80 k-points): 8 s (bands at 98 k-points) and 9 s (bands at 53 k-points) on 4 vCPUs (Intel Xeon).", "r²SCAN+rVV10 single point with band energies, 4 runs (6 atoms, 80 k-points): from 5 s to 17 s (both of those: bands at 320 k-points) on 16 vCPUs, summing to 38 s.", "BoltzTraP2, band interpolation and Boltzmann transport (6 atoms, 4 bands, 600 irreducible k-points): 38 s on 4 vCPUs (Intel Xeon).", "Together these used 14 vCPU-minutes."]}}